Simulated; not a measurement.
{"formula": "TiV5Mo6", "space_group": "Immm", "property": "electric field gradients and quadrupole couplings", "method": {"name": "r²SCAN", "program": "dft", "known_error": "In our tests on 74 crystals, 83 quadrupole couplings of various elements lay typically 10% from the measured ones, and within 25% four times in five, though small ones can be far off."}, "notes": ["The gradients are for atoms at rest. Vzz is the tensor's principal value of largest size. A coupling is the size of eQVzz/h, for the isotope's tabulated quadrupole moment Q (Stone, IAEA, INDC(NDS)-0833, 2021). A site's number counts its element's sites in the structure's order."], "caution": "Some of these results are doubtful; see the notes after them.", "values": {"sites": {"Ti": {"Vzz_1e21_V_per_m2": -0.33, "asymmetry": 0.61, "isotope": "49Ti", "quadrupole_coupling_size_MHz": 1.96, "highest_NQR_line_MHz": 0.404}, "V1": {"Vzz_1e21_V_per_m2": 0.34, "asymmetry": 0.79, "Vzz_axis": "along c", "isotope": "51V", "quadrupole_coupling_size_MHz": 0.433, "highest_NQR_line_MHz": 0.087}, "V2": {"Vzz_1e21_V_per_m2": 0.18, "asymmetry": 0.44, "Vzz_axis": "along c", "isotope": "51V", "quadrupole_coupling_size_MHz": 0.232, "highest_NQR_line_MHz": 0.049}, "V3": {"Vzz_1e21_V_per_m2": -0.13, "asymmetry": 0.92, "Vzz_axis": "along c", "isotope": "51V", "quadrupole_coupling_size_MHz": 0.164, "highest_NQR_line_MHz": 0.032}, "Mo1": {"Vzz_1e21_V_per_m2": 2.02, "asymmetry": 0.55, "isotope": "95Mo", "quadrupole_coupling_size_MHz": 1.08, "highest_NQR_line_MHz": 0.307}, "Mo2": {"Vzz_1e21_V_per_m2": 1.78, "asymmetry": 0.27, "isotope": "95Mo", "quadrupole_coupling_size_MHz": 0.949, "highest_NQR_line_MHz": 0.281}}}, "structure": {"cell": {"a": 4.345, "b": 6.146, "c": 13.024}, "sites": [["Ti", "2a", 0, 0, 0], ["V", "2d", 0.5, 0, 0.5], ["V", "4i", 0, 0, 0.3331], ["V", "4j", 0.5, 0, 0.1667], ["Mo", "4h", 0, 0.2449, 0.5], ["Mo", "8l", 0, 0.2525, 0.1688]], "relaxed_in": "r²SCAN", "starting_structure": "a calculated one from the Alexandria database"}, "ground_state": {"method": "r²SCAN", "program": "dft", "energy_above_hull_meV_per_atom": 27, "magnetic_order": "none"}, "notes_on_the_results": {"notes": ["At V1, a coarser mesh of k-points changes the gradient by 23%.", "At V2, a coarser mesh of k-points changes the gradient by 8%.", "At V3, a coarser mesh of k-points changes the gradient by 8%.", "By Löwdin's projections, V1's d orbitals hold 3.91 electrons, and dxy + dx²−y² − (dxz + dyz)/2 − dz² is +0.02, with z along the axis of Vzz; V2's d orbitals hold 3.92 electrons, and dxy + dx²−y² − (dxz + dyz)/2 − dz² is 0.00, with z along the axis of Vzz; V3's d orbitals hold 3.91 electrons, and dxy + dx²−y² − (dxz + dyz)/2 − dz² is −0.01, with z along the axis of Vzz. These counts move charge from anions to cations, so they compare only between sites with like neighbours, and to about 0.03 electron. A positive imbalance makes Vzz more positive, but uneven p orbitals, which aren't counted, often outweigh it.", "At Ti, Mo1 and Mo2, a coarser mesh of k-points may change the gradient by up to a quarter, or by 0.04 × 10²¹ V/m² where it is small.", "Where the asymmetry is near 1, Vzz's sign and axis say little."]}, "run_times": {"this_property": ["r²SCAN single point with electric field gradients, 2 runs (12 atoms): 12 s (540 k-points) and 22 s (1,125 k-points) on 16 vCPUs (AMD EPYC).", "r²SCAN single point (12 atoms, 480 k-points): 35 s on 4 vCPUs (AMD EPYC).", "Together these used 11 vCPU-minutes."]}}